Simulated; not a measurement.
{"formula": "Y5ScN6", "space_group": "C2/m", "property": "point defect", "of": {"defect": "C on N's site", "site": ["N", "8j", 0.2443, 0.3375, 0.7455]}, "method": {"name": "r²SCAN supercell at one k-point, searched from several starting structures in PBEsol, corrected for its size, and set against HSE06's band edges", "program": "VASP 6.6.1, with our DFT code for the band edges and the permittivity, and pydefect 0.10.1 for the correction", "known_error": "Twenty-four acceptors' levels were 0.26 eV from measured ones on average, and mostly too deep; formation energies were 0.5 eV off for Schottky and Frenkel pairs, nearly all in halides, and a like calculation of neutral oxygen vacancies was 0.8 eV off."}, "notes": ["N₂ is taken as no richer than at 1000 K and 1 bar, and all else is at 0 K."], "caution": "Some of these results are doubtful; see the notes after them.", "values": {"host_band_gap_eV": 1.07, "stable_charges": [3, 1, 0, -1], "transition_levels": [{"charges": "+3/+1", "above_valence_band_eV": 0.25, "below_conduction_band_eV": 0.82}, {"charges": "+1/0", "above_valence_band_eV": 0.41, "below_conduction_band_eV": 0.65}, {"charges": "0/-1", "above_valence_band_eV": 0.77, "below_conduction_band_eV": 0.29}], "formation_energy_with_fermi_level_at_valence_band_top_eV": {"+3": 0.18, "+2": 1.08, "+1": 0.68, "0": 1.1, "-1": 1.87}, "formation_energy_with_fermi_level_in_mid_gap_eV": 1.1, "growth_for_these_energies": {"favours_the_defect": "most", "chemical_potentials_from_elements_at_0_K_eV": {"C": -0.58, "N": -3.58}, "in_equilibrium_with": ["the phases into which the crystal would decompose, in its place", "solid YN from the Materials Project", "solid Y₃C₄ from the Materials Project", "solid Y₂C from the Materials Project"]}, "unpaired_electrons": {"+3": 0, "+1": 2, "0": 1, "-1": 0}, "capture_of_a_carrier": {"charge_before": -1, "captures": "hole", "zero_phonon_line_eV": 0.77, "relaxation_energy_eV": 0.39, "mean_phonon_energy_meV": 50, "huang_rhys_factor": 7.8, "classical_barrier_to_nonradiative_capture_eV": 0.1, "emission_peak_if_radiative_eV": 0.39, "emission_width_at_300_K_eV": 0.38}}, "structure": {"cell": {"a": 5.923, "b": 10.26, "c": 5.92, "beta": 109.47}, "sites": [["Y", "2a", 0, 0, 0], ["Y", "4g", 0, 0.335, 0], ["Y", "4h", 0, 0.1669, 0.5], ["Sc", "2d", 0, 0.5, 0.5], ["N", "4i", 0.2568, 0, 0.7452], ["N", "8j", 0.2443, 0.3375, 0.7455]], "relaxed_in": "r²SCAN", "starting_structure": "a calculated one from the Alexandria database"}, "ground_state": {"method": "r²SCAN", "program": "our DFT code", "energy_above_hull_meV_per_atom": 35, "magnetic_order": "none"}, "notes_on_the_results": {"notes": ["Charges from +3 to −1 were calculated, in a supercell of 60 atoms whose images lie 9.7 Å apart. There, at one mean-value k-point, away from Γ, VASP relaxed 17 defect structures with PBEsol, and then, with r²SCAN, the best at each charge that the defect held. A relaxation stops, often at its first step in the second functional, once it is predicted to gain under 4 meV more in the first or 8 meV in the second, and that gain is counted. One that runs out of steps may have up to 50 meV left. The size correction (after Kumagai and Oba) uses a static permittivity of 94 to 135 by axis. Of two sites it is on the one that is lowest at a charge of −1, by 0.00 eV in PBEsol. Its other charges were started only there, and on another site its levels may differ.", "Aligned by the mean electrostatic potential, HSE06's valence-band top lies 0.47 eV below r²SCAN's, and its conduction-band bottom 0.05 eV above r²SCAN's, whose gap is 0.55 eV with the supercell's settings. Unless it is said below, a deep level stays put while those edges move, so its depth changes by that edge's shift.", "The level (+3/+1) takes more than one electron at once (negative U), and there the charge +2 lies 0.64 eV higher.", "At a charge of −1, it has 1 Sc at 2.31 Å and 5 Y at 2.41 to 2.49 Å, where N had 1 Sc at 2.36 Å and 5 Y at 2.41 to 2.49 Å. At a charge of 0, with one unpaired electron and 44% of the atoms' spin on one C, it has 5 Y at 2.41 to 2.54 Å and 1 Sc at 2.41 Å, where N had 1 Sc at 2.36 Å and 5 Y at 2.41 to 2.49 Å. At a charge of +1, with two unpaired electrons and 42% of the atoms' spin on one C, it has 1 Sc at 2.43 Å and 5 Y at 2.47 to 2.58 Å, where N had 1 Sc at 2.36 Å and 5 Y at 2.41 to 2.49 Å. At a charge of +3, it has 1 N at 1.30 Å, 1 Sc at 2.32 Å and 3 Y at 2.46 to 2.58 Å, where N had 1 Sc at 2.36 Å and 5 Y at 2.41 to 2.49 Å (of which 2 Y are now 2.79 to 2.97 Å away), and lies 0.5 Å off the site, and one N atom has moved 1.6 Å towards the defect's site.", "These energies put the crystal 35 meV per atom above its competing phases of other formulas, so it is taken as level with them, which narrows the chemical potentials' range or fixes them.", "At a charge of −1 the defect can capture a hole from the valence-band top, which frees 0.77 eV. The atoms then move, by 1.3 amu^½ Å in mass-weighted distance, and give 0.39 eV to phonons, so the emission peaks at 0.39 eV. Of that relaxation, 0.19 eV is the correction for the cell's size, mostly for the ions' polarisation beyond it. The motion and its forces are only those within the cell. By the forces that set off that motion, the phonons' mean energy is 50 meV, and so the Huang–Rhys factor is 7.8. That makes the band 0.33 eV wide at half its height in the cold, and 0.38 eV at 300 K. The two states' parabolas cross 0.10 eV up, which is the classical barrier to capture without light. Any error in HSE06's gap passes into these energies. Stiff modes rule the phonons' mean energy, so the Huang–Rhys factor is a lower bound. In our tests in GaN, this method's emission peaks were 0.15 to 0.9 eV too low.", "That near the valence-band top, and at so high a charge, (+3/+1) may not lie in the gap at all, given the error of the correction for the cell's size.", "The level (+3/+1) lies inside r²SCAN's own valence band, and would leave the gap if it moved with that edge to HSE06's. The level (+1/0) lies inside r²SCAN's own valence band, and would leave the gap if it moved with that edge to HSE06's. Each charge's spin was chosen at a k-point that splits degenerate levels, and in PBEsol unless another came close there, so a higher one may be the true one. Only the nearest neighbours are listed, so longer bonds may be left out.", "The remaining notes are on the crystal's structure and ground state.", "At its size, the gap in r²SCAN is typically 20 to 40% too narrow, by our tests, and can be under half the real one."]}, "run_times": {"this_property": ["Our DFT code, r²SCAN single point (12 atoms, 4×4×4 k-mesh): 7 s on 4 vCPUs (AMD EPYC).", "Our DFT code, HSE06 single point with band energies (12 atoms, 100 k-points, bands at 5 k-points): 63 s on 16 vCPUs (AMD EPYC).", "Our DFT code, r²SCAN single point with band energies (12 atoms, 5×5×5 k-mesh, bands at 4 k-points): 13 s on 4 vCPUs (AMD EPYC).", "Our DFT code, r²SCAN DFPT Γ-point phonons, permittivity and Born charges with their ground state (12 atoms, 135 k-points, 525-point k-mesh for the density and further k-points of its own for the field's response): 1.7 min on 16 vCPUs (AMD EPYC).", "pydefect, finite-size charge corrections, 26 runs: 2 to 3 s each on 4 vCPUs, summing to 63 s.", "Its runs, timed or not, include those on the perfect crystal, and any on an element, but not those behind its hull of competing phases."]}}